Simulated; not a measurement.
{"formula": "Cu3GeO4", "space_group": "Pmn2_1", "property": "Bader charges", "method": {"name": "r²SCAN+U (U = 3 eV on Cu), with Bader's analysis of the density", "program": "our DFT code", "known_error": "In our tests on over 100 crystals, our DFT code's and VASP's mean charges of an element differed by 0.01 e in the median, and by about 0.3 e at most, in perchlorates, where our DFT code's match a calculation with all the electrons."}, "notes": ["Sites are numbered by element in the order of the structure's list, and are given only where an element's atoms differ by 0.05 e or more.", "A Bader charge is not an oxidation state: in a salt it's usually smaller, and in an alloy it also counts how the atoms share the space.", "Our own script averages the atoms' charges, and gives any maximum of the density on a bond between two like atoms of a non-metal or metalloid to those atoms.", "Electrons between the atoms, as in an electride, count as an atom's unless the density has a maximum there.", "The remaining notes are on the crystal's structure and ground state.", "r²SCAN+U can choose the wrong magnetic order, or give one to a crystal that really has none."], "caution": "The crystal's structure or ground state is in some doubt; see the notes after the results.", "values": {"mean_charges_e": {"Cu": 0.85, "Ge": 2.43, "O": -1.24}, "charges_of_unlike_sites_e": {"Cu1": 1.04, "Cu2": 0.75}, "mean_basin_volumes_Å3": {"Cu": 11.7, "Ge": 7.8, "O": 12.4}}, "structure": {"cell": {"a": 6.432, "b": 5.514, "c": 5.208}, "sites": [["Cu", "2a", 0, 0.2189, 0], ["Cu", "4b", 0.2187, 0.6332, -0.0035], ["Ge", "2a", 0, 0.8759, 0.4648], ["O", "2a", 0, 0.1726, 0.5794], ["O", "2a", 0, 0.8722, 0.1237], ["O", "4b", 0.2164, 0.7094, 0.5763]], "relaxed_in": "r²SCAN+U (U = 3 eV on Cu)", "starting_structure": "a calculated one from the Alexandria database"}, "ground_state": {"method": "r²SCAN+U", "program": "our DFT code", "energy_above_hull_meV_per_atom": 91, "magnetic_order": "ferromagnetic", "kind_of_order_is_decided_in_this_method": false}, "notes_on_the_results": {"notes": ["The remaining notes are on the crystal's structure and ground state.", "The magnetic order is undecided, since the lowest states are too close to rank with confidence.", "The gap depends on the order: in r²SCAN+U and on the same k-points, another state, with opposed spins and no net moment, has a gap of 0.25 eV.", "The crystal comes out as a metal with its U, which suits insulators: a U favours moments, and an order of charges or orbitals that would open a gap can be missed."]}, "run_times": {"this_property": ["Our DFT code, r²SCAN+U single point with Bader charges (16 atoms, 490 k-points, spin-polarised): 80 s on 16 vCPUs (AMD EPYC)."]}}